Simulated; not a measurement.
{"formula": "Cs2U2TiS6", "space_group": "C2/m", "property": "Bader charges", "method": {"name": "r²SCAN+rVV10, with Bader's analysis of the density", "program": "our DFT code", "known_error": "In our tests on over 100 crystals, our DFT code's and VASP's mean charges of an element differed by 0.01 e in the median, and by about 0.3 e at most, in perchlorates, where our DFT code's match a calculation with all the electrons."}, "notes": ["A Bader charge is not an oxidation state: in a salt it's usually smaller, and in an alloy it also counts how the atoms share the space.", "Our own script averages the atoms' charges, and gives any maximum of the density on a bond between two like atoms of a non-metal or metalloid to those atoms.", "Electrons between the atoms, as in an electride, count as an atom's unless the density has a maximum there.", "The values leave out spin–orbit coupling.", "The remaining notes are on the crystal's structure and ground state.", "A partly filled 5f shell has several states in r²SCAN, and a calculation can end in one that is up to 0.1 eV per atom above the lowest, with another gap and another ranking of the magnetic orders.", "The ground state's moments on uranium are the spins alone, without the orbital moments that spin–orbit coupling brings. The real moments on uranium, and their order, may be quite different, or they may vanish.", "r²SCAN puts the filled 5f levels of uranium too high and the empty ones too low, which can close a gap, and then makes its magnetic order unreliable.", "Without a U, r²SCAN+rVV10 can turn an insulating sulfide or selenide with moments into a metal, as r²SCAN did GaV₄S₈ in our tests, though most such metals had no gap in HSE06 either.", "r²SCAN+rVV10 can give a metal moments that are too large, or that the real one lacks, and can choose the wrong order."], "caution": "The crystal's structure or ground state is in some doubt; see the notes after the results.", "structure": {"cell": {"a": 6.827, "b": 11.584, "c": 8.492, "beta": 105.63}, "sites": [["Cs", "4g", 0, 0.1683, 0], ["U", "4h", 0, 0.3317, 0.5], ["Ti", "2c", 0, 0, 0.5], ["S", "4i", 0.2522, 0, 0.327], ["S", "8j", 0.2202, 0.1566, 0.6787]], "relaxed_in": "r²SCAN+rVV10", "starting_structure": "a calculated one from the Alexandria database"}, "values": {"mean_charges_e": {"Cs": 0.81, "U": 2.02, "Ti": 1.69, "S": -1.22}, "mean_basin_volumes_Å3": {"Cs": 36.6, "U": 20.1, "Ti": 10.6, "S": 30.8}}, "ground_state": {"method": "r²SCAN+rVV10", "program": "our DFT code", "energy_above_hull_meV_per_atom": 51, "magnetic_order": "ferromagnetic", "kind_of_order_is_decided_in_this_method": false}, "notes_on_the_results": {"notes": ["The basins leave out 4% of the cell, where the density is under 0.001 electrons per bohr³.", "The remaining notes are on the crystal's structure and ground state.", "The magnetic order is undecided, since the lowest states are too close to rank with confidence."]}, "run_times": {"this_property": ["Our DFT code, r²SCAN+rVV10 single point with Bader charges (11 atoms, 336 k-points, spin-polarised): 4.2 min on 16 vCPUs (AMD EPYC)."]}}